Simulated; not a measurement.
{"formula": "IrSb3", "space_group": "Im-3", "property": "formation and cohesive energy", "units": {"formation energy": "eV per atom", "cohesive energy": "eV per atom"}, "notes": ["The measured volume is a single paper's, mostly at room temperature, and other papers' can differ from it by 1 or 2%.", "These energies are for 0 K, without zero-point motion, and without spin–orbit coupling unless their method names it.", "The starting structure is a measured one from the Crystallography Open Database, with 16 atoms in the primitive cell.", "A method without structure_from relaxed the crystal itself. Its time sums all of its runs on this crystal, with any search of magnetic orders. A method with structure_from starts from that ground state, whose runs its time leaves out, and so does one with relaxed_again_from, which then relaxes the crystal by its own method. Runs on elements and free atoms, which many crystals share, are mostly left out too. Machines differ, so like runs' times can differ severalfold. K-points are counted before symmetry."], "calculated": {"the local density approximation": [{"method": "LDA", "program": "our DFT code", "notes": ["Its PAW files were made for PBE, and in tests two programs' LDA formation energies typically differed by 0.01 eV per atom, and by 0.02 in oxides."], "values": {"formation energy": -0.342}, "volume_above_measured_percent": -1.0, "vCPU_hours": 0.071, "longest_run": "Our DFT code, LDA single point with band energies (16 atoms, 4×4×4 k-mesh, bands at 23 k-points): 10 s on 4 vCPUs (AMD EPYC)"}], "GGAs": [{"method": "AM05", "program": "VASP 6.6.1", "values": {"formation energy": -0.333}, "volume_above_measured_percent": 0.6}, {"method": "BLYP", "program": "our DFT code", "values": {"formation energy": -0.255}, "volume_above_measured_percent": 11.3, "vCPU_hours": 0.19, "longest_run": "Our DFT code, BLYP single point with band energies (16 atoms, 5×5×5 k-mesh, bands at 35 k-points): 17 s on 4 vCPUs (AMD EPYC)"}, {"method": "PBE", "program": "VASP 6.6.1", "values": {"formation energy": -0.321}, "volume_above_measured_percent": 4.8}, {"method": "PBE", "program": "our DFT code", "values": {"formation energy": -0.325}, "volume_above_measured_percent": 4.8, "vCPU_hours": 0.16, "longest_run": "Our DFT code, PBE single point with band energies (16 atoms, 5×5×5 k-mesh, bands at 35 k-points): 16 s on 4 vCPUs (AMD EPYC)"}, {"method": "PBEsol", "program": "our DFT code", "values": {"formation energy": -0.337}, "volume_above_measured_percent": 0.9, "vCPU_hours": 0.072, "longest_run": "Our DFT code, PBEsol relaxation (16 atoms, 4×4×4 k-mesh, 6 steps): 11 s on 4 vCPUs (AMD EPYC)"}, {"method": "PBEsol", "program": "VASP 6.6.1", "values": {"formation energy": -0.334}, "volume_above_measured_percent": 0.9}, {"method": "revPBE", "program": "our DFT code", "values": {"formation energy": -0.322}, "volume_above_measured_percent": 6.2, "vCPU_hours": 0.19, "longest_run": "Our DFT code, revPBE single point with band energies (16 atoms, 5×5×5 k-mesh, bands at 35 k-points): 16 s on 4 vCPUs (AMD EPYC)"}, {"method": "RPBE", "program": "our DFT code", "values": {"formation energy": -0.322}, "volume_above_measured_percent": 6.7, "vCPU_hours": 0.18, "longest_run": "Our DFT code, RPBE single point with band energies (16 atoms, 5×5×5 k-mesh, bands at 133 k-points): 17 s on 16 vCPUs (AMD EPYC)"}], "GGAs with dispersion forces": [{"method": "BEEF-vdW", "program": "VASP 6.6.1", "values": {"formation energy": -0.275}, "volume_above_measured_percent": 6.9}, {"method": "optB86b-vdW", "program": "VASP 6.6.1", "values": {"formation energy": -0.29}, "volume_above_measured_percent": 3.2}, {"method": "optB88-vdW", "program": "VASP 6.6.1", "values": {"formation energy": -0.289}, "volume_above_measured_percent": 5.4}, {"method": "PBE+D3", "program": "our DFT code", "values": {"formation energy": -0.315}, "volume_above_measured_percent": 1.4, "vCPU_hours": 0.073, "longest_run": "Our DFT code, PBE+D3 single point with band energies (16 atoms, 4×4×4 k-mesh, bands at 23 k-points): 11 s on 4 vCPUs (AMD EPYC)"}, {"method": "rev-vdW-DF2", "program": "VASP 6.6.1", "values": {"formation energy": -0.285}, "volume_above_measured_percent": 3.6}, {"method": "revPBE+D3", "program": "our DFT code", "values": {"formation energy": -0.296}, "volume_above_measured_percent": -0.1, "vCPU_hours": 0.067, "longest_run": "Our DFT code, revPBE+D3 relaxation (16 atoms, 4×4×4 k-mesh, 5 steps): 10 s on 4 vCPUs (AMD EPYC)"}, {"method": "rVV10", "program": "VASP 6.6.1", "values": {"formation energy": -0.258}, "volume_above_measured_percent": 8.4}, {"method": "vdW-DF-cx", "program": "VASP 6.6.1", "values": {"formation energy": -0.293}, "volume_above_measured_percent": 1.7}, {"method": "vdW-DF2", "program": "VASP 6.6.1", "values": {"formation energy": -0.205}, "volume_above_measured_percent": 16.0}, {"method": "vdW-DF3-opt2", "program": "VASP 6.6.1", "values": {"formation energy": -0.286}, "volume_above_measured_percent": 3.3}], "meta-GGAs": [{"method": "LAK", "program": "VASP 6.6.1", "values": {"formation energy": -0.39}, "volume_above_measured_percent": 7.5}, {"method": "OFR2", "program": "VASP 6.6.1", "notes": ["In our tests this functional took one or more elements, which it isn't run on, to energies that seem too low by over 0.1 eV per atom. A compound could do the same."], "values": {"formation energy": -0.373}, "volume_above_measured_percent": 0.8}, {"method": "revTPSS", "program": "VASP 6.6.1", "notes": ["In our tests this functional took one or more elements, which it isn't run on, to energies that seem too low by over 0.1 eV per atom. A compound could do the same."], "values": {"formation energy": -0.308}, "volume_above_measured_percent": 1.0}, {"method": "r²SCAN", "program": "our DFT code", "values": {"formation energy": -0.403, "cohesive energy": 4.09}, "volume_above_measured_percent": 2.5, "vCPU_hours": 0.12, "longest_run": "Our DFT code, r²SCAN single point with band energies (16 atoms, 4×4×4 k-mesh, bands at 23 k-points): 16 s on 4 vCPUs (AMD EPYC)"}, {"method": "r²SCAN", "program": "VASP 6.6.1", "values": {"formation energy": -0.4, "cohesive energy": 4.07}, "volume_above_measured_percent": 2.7}, {"method": "r²SCAN", "program": "ABINIT 10.8.3", "values": {"formation energy": -0.407}, "volume_above_measured_percent": 2.5}, {"method": "r²SCAN+D3", "program": "our DFT code", "values": {"formation energy": -0.4}, "volume_above_measured_percent": 1.1, "vCPU_hours": 0.088, "longest_run": "Our DFT code, r²SCAN+D3 single point (16 atoms, 128 k-points): 16 s on 4 vCPUs (AMD EPYC)"}, {"method": "r²SCAN+D4", "program": "our DFT code", "values": {"formation energy": -0.397}, "volume_above_measured_percent": 1.5, "vCPU_hours": 0.076, "longest_run": "Our DFT code, r²SCAN+D4 single point with band energies (16 atoms, 4×4×4 k-mesh, bands at 23 k-points): 14 s on 4 vCPUs (AMD EPYC)"}, {"method": "r²SCAN+rVV10", "program": "our DFT code", "values": {"formation energy": -0.387, "cohesive energy": 4.38}, "volume_above_measured_percent": 1.5, "vCPU_hours": 0.11, "longest_run": "Our DFT code, r²SCAN+rVV10 single point (16 atoms, 128 k-points): 18 s on 4 vCPUs (AMD EPYC)"}, {"method": "r²SCAN-L", "program": "VASP 6.6.1", "notes": ["In our tests this functional took one or more elements, which it isn't run on, to energies that seem too low by over 0.1 eV per atom. A compound could do the same."], "values": {"formation energy": -0.336}, "volume_above_measured_percent": 3.6}, {"method": "SCAN", "program": "VASP 6.6.1", "values": {"formation energy": -0.426}, "volume_above_measured_percent": 0.7}, {"method": "r²SCAN+rVV10, corrected for spin–orbit coupling", "program": "our DFT code", "structure_from": "r²SCAN+rVV10", "spin_orbit_shift_from": {"formation energy": "r²SCAN+rVV10+SOC in our DFT code"}, "values": {"formation energy": -0.376}, "vCPU_hours": 0.08, "longest_run": "Our DFT code, r²SCAN+rVV10+SOC single point with band energies (16 atoms, 3×3×3 k-mesh, bands at 8 k-points): 10 s on 16 vCPUs (AMD EPYC)"}, {"method": "r²SCAN, corrected for spin–orbit coupling", "program": "our DFT code", "structure_from": "r²SCAN", "spin_orbit_shift_from": {"formation energy": "r²SCAN+SOC in our DFT code"}, "values": {"formation energy": -0.391}, "vCPU_hours": 0.098, "longest_run": "Our DFT code, r²SCAN+SOC single point with band energies (16 atoms, 3×3×3 k-mesh, bands at 8 k-points): 13 s on 16 vCPUs (Intel Xeon)"}], "hybrid functionals": [{"method": "HSE06", "program": "our DFT code", "values": {"formation energy": -0.498}, "volume_above_measured_percent": 0.8, "vCPU_hours": 1.7, "longest_run": "Our DFT code, HSE06 single point (16 atoms, 3×3×3 k-mesh, spin-polarised): 1.8 min on 16 vCPUs (AMD EPYC)"}, {"method": "HSE06", "program": "VASP 6.6.1", "values": {"formation energy": -0.497}, "volume_above_measured_percent": 0.9}, {"method": "HSE06+D3", "program": "our DFT code", "values": {"formation energy": -0.482}, "volume_above_measured_percent": -3.1, "vCPU_hours": 1.7, "longest_run": "Our DFT code, HSE06+D3 single point (16 atoms, 3×3×3 k-mesh, spin-polarised): 2.6 min on 16 vCPUs (Intel Xeon)"}, {"method": "HSEsol", "program": "our DFT code", "values": {"formation energy": -0.505}, "volume_above_measured_percent": -1.4, "vCPU_hours": 2.6, "longest_run": "Our DFT code, HSEsol relaxation (16 atoms, 3×3×3 k-mesh, 5 steps): 2.6 min on 16 vCPUs (AMD EPYC)"}, {"method": "PBE0", "program": "our DFT code", "values": {"formation energy": -0.527}, "volume_above_measured_percent": 0.7, "vCPU_hours": 2.0, "longest_run": "Our DFT code, PBE0 relaxation (16 atoms, 3×3×3 k-mesh, 5 steps): 2.0 min on 16 vCPUs (AMD EPYC)"}, {"method": "r²SCAN0", "program": "our DFT code", "values": {"formation energy": -0.581}, "volume_above_measured_percent": -0.3, "vCPU_hours": 1.9, "longest_run": "Our DFT code, r²SCAN0 single point (16 atoms, 3×3×3 k-mesh, spin-polarised): 2.2 min on 16 vCPUs (Intel Xeon)"}, {"method": "r²SCANh", "program": "our DFT code", "values": {"formation energy": -0.471}, "volume_above_measured_percent": 1.3, "vCPU_hours": 1.7, "longest_run": "Our DFT code, r²SCANh single point (16 atoms, 3×3×3 k-mesh, spin-polarised): 2.6 min on 16 vCPUs (Intel Xeon)"}, {"method": "HSE06, corrected for spin–orbit coupling", "program": "our DFT code", "structure_from": "HSE06", "spin_orbit_shift_from": {"formation energy": "r²SCAN+SOC in our DFT code"}, "values": {"formation energy": -0.486}, "vCPU_hours": 1.1, "longest_run": "Our DFT code, HSE06+SOC single point (16 atoms, 3×3×3 k-mesh): 1.9 min on 32 vCPUs (Intel Xeon)"}]}, "without_a_value": [{"methods": ["B3LYP in our DFT code"], "why": "It ran, and gave no value of this that we count. Its report says: Elemental Sb couldn't be calculated in B3LYP, so there is no formation energy."}]}